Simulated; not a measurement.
{"formula": "Na2V3O5(PO4)2", "space_group": "Pccn", "property": "effective masses", "method": {"name": "r²SCAN+U without spin–orbit coupling or phonons, as the bare bands' conductivity masses, averaged over each edge's carriers at 300 K", "program": "The DFT code and BoltzTraP2 26.3.1"}, "notes": ["A carrier's mass is the harmonic mean over directions.", "The distance to the next band is the least at one k-point, among the states within 0.1 eV of the edge.", "A density-of-states mass is that of one band with both spins which would hold as many carriers.", "The moments are held in their order, which a real crystal may have lost at 300 K. Another order, even of nearly the same energy, can halve or double a heavy mass.", "Values are capped at 50 mₑ. A heavier mass is only rough, and the interpolation's noise can make it far too light.", "These masses can depend strongly on the U, and with the same U two codes differed by a quarter in one of our tests. Real carriers in such a crystal may hop as small polarons, which are left out.", "Coordinates of k are in the reciprocal axes of the conventional cell.", "The remaining notes are on the crystal's structure and ground state.", "r²SCAN+U can choose the wrong magnetic order, or give one to a crystal that really has none.", "A U can give moments to a compound with one d electron that really has none, as it does the metal SrVO₃, and VO₂, whose ions really pair."], "caution": "Some of these results are doubtful; see the notes after them.", "values": {"electron_mass_mₑ": 12, "electron_masses_by_direction_mₑ": {"along b": 8.0, "along a": 9.4, "along c": "over 50"}, "electron_density_of_states_mass_mₑ": 6.4, "effective_density_of_conduction_states_at_300_K_per_cm3": 4.1e+20, "conduction_bottom_at": "Γ", "distance_to_the_next_conduction_band_of_its_spin_eV": 0.0, "distance_to_the_conduction_bottom_of_the_other_spin_eV": 0.28, "hole_mass_mₑ": 34, "hole_masses_by_direction_mₑ": {"along b": 21, "along a": 27, "along c": "over 50"}, "hole_density_of_states_mass_mₑ": 14, "effective_density_of_valence_states_at_300_K_per_cm3": 1.3e+21, "valence_top_at": "zone-boundary point k = (0.5, 0.5, 0)", "distance_to_the_next_valence_band_of_its_spin_eV": 0.0, "distance_to_the_valence_top_of_the_other_spin_eV": 1.56}, "structure": {"cell": {"a": 10.24, "b": 12.001, "c": 8.292}, "sites": [["Na", "8e", 0.2194, 0.5371, 0.1042], ["V", "4c", 0.25, 0.25, 0.0616], ["V", "8e", 0.0207, 0.6344, 0.7572], ["P", "8e", 0.0117, 0.6196, 0.3702], ["O", "4c", 0.25, 0.25, 0.3681], ["O", "8e", 0.059, 0.7079, 0.2491], ["O", "8e", 0.0603, 0.5074, 0.3032], ["O", "8e", 0.0781, 0.6391, 0.5352], ["O", "8e", 0.102, 0.1565, 0.6075], ["O", "8e", 0.1372, 0.1193, 0.1112], ["O", "8e", 0.1461, 0.5878, 0.8511]], "relaxed_in": "r²SCAN+U (U = 1 eV on V)", "starting_structure": "a calculated one from the Materials Project"}, "ground_state": {"method": "r²SCAN+U", "program": "dft", "energy_above_hull_meV_per_atom": 0, "magnetic_order": "ferromagnetic", "kind_of_order_is_decided_in_this_method": false}, "notes_on_the_results": {"notes": ["Electrons, whose edge lies at Γ: 8.03 mₑ along b, 9.40 along a and 66 along c, with a harmonic mean of 12.2. Their density-of-states mass, that of one band with both spins which would hold as many carriers as all their valleys do, is 6.44 mₑ. At the edge's own wavevector, the next band of its spin lies 0.05 eV higher. Among the states within 0.1 eV of the edge, that vertical distance falls to zero. The other spin's edge lies about 0.28 eV higher.", "The valence band comes within 0.02 eV of its top at Γ too.", "Holes, whose edge lies at the zone-boundary point k = (0.5, 0.5, 0): 20.7 mₑ along b, 26.7 along a and 540 along c, with a harmonic mean of 34.3. Their band comes within 0.02 eV of that edge at Γ, where the gap counts as direct. Their density-of-states mass, that of one band with both spins which would hold as many carriers as all their valleys do, is 13.7 mₑ. Two bands of one spin meet at the edge, to within 5 meV. The other spin's edge lies about 1.56 eV lower.", "The gap of these bands, 1.25 eV, is well under HSE06's, 2.54, but HSE06 can overstate the gaps of such compounds, so either may be the nearer.", "The interpolation failed our checks on a uniform k-mesh of 60 points, so these masses are from one of 144, with any finer points near the band edges.", "A check of the slopes at some points suggests that the interpolation makes the holes about 11% too heavy.", "The remaining notes are on the crystal's structure and ground state.", "The magnetic order is undecided, since the lowest states are too close to rank with confidence.", "The gap depends on the order: in r²SCAN+U and on the same k-points, another state, with opposed spins and no net moment, has a gap that is 0.08 eV wider."], "on_the_method": {"known_error": "We have no test on magnets or on bands as narrow as its electrons' and holes', whose masses depend strongly on the functional and the U, and whose real carriers often hop as small polarons."}}, "run_times": {"this_property": ["r²SCAN+U single point with band energies, 18 runs (80 atoms, 48 k-points, spin-polarised): from 67 s (bands at 5 k-points) to 17 min (bands at 160 k-points) on 16 vCPUs (Intel Xeon), summing to 2.9 h.", "BoltzTraP2, band interpolation and Boltzmann transport, 2 runs (80 atoms, 18 bands): 3 s (98 irreducible k-points) and 19 s (771 irreducible k-points) on 4 vCPUs (AMD EPYC).", "Together these used 47 vCPU-hours."]}}